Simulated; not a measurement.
{"formula": "PtGeSe", "space_group": "P2_13", "property": "spin–orbit splittings at the band edges", "method": {"name": "r²SCAN with spin–orbit coupling", "program": "dft", "known_error": "In our tests on 11 semiconductors with no atom heavier than tellurium, r²SCAN's split-off energies were typically 5% under the measured ones (in Carrier and Wei, arXiv:cond-mat/0403409), while its gaps are usually too narrow, and its spin splittings have had only one test against measurement (Sakano et al., arXiv:1205.3005)."}, "notes": ["The bands, and so the gap, were made self-consistent with spin–orbit coupling, with no atom moved.", "Coordinates of k are in the reciprocal axes of the conventional cell."], "caution": "The crystal's structure or ground state is in some doubt; see the notes after the results.", "values": {"r²SCAN_gap_without_the_coupling_eV": 0.81, "r²SCAN_gap_with_the_coupling_eV": 0.81, "valence_top_at": "near k = (0.39, 0, 0.35)", "conduction_bottom_at": "near k = (0.44, 0.44, 0.44)", "valence_spin_splitting_meV": 61, "conduction_spin_splitting_meV": 22}, "structure": {"cell": {"a": 6.061}, "sites": [["Pt", "4a", 0.0082, 0.0082, 0.0082], ["Ge", "4a", 0.6169, 0.6169, 0.6169], ["Se", "4a", 0.3818, 0.3818, 0.3818]], "relaxed_in": "r²SCAN", "starting_structure": "a guess, made by putting other elements into another crystal's structure, and relaxing or resizing it with learned potentials"}, "ground_state": {"method": "r²SCAN", "program": "dft", "energy_above_hull_meV_per_atom": 22, "magnetic_order": "none"}, "notes_on_the_results": {"notes": ["Without the coupling, neither edge is a threefold level that lies clear of the other bands, so no split-off energy is given.", "Spins at the valence edge: the band's two branches lie 61 meV apart. The edge lies 0.192 Å⁻¹ from M, where time reversal makes them meet, and 347 meV higher than the band there. That is more than the splitting, so the edge has been moved by something else, and no linear coefficient describes it.", "Spins at the conduction edge: the band's two branches lie 22 meV apart. The edge lies 0.112 Å⁻¹ from R, where time reversal makes them meet, and 121 meV lower than the band there. That is more than the splitting, so the edge has been moved by something else, and no linear coefficient describes it.", "The remaining notes are on the crystal's structure and ground state.", "The crystal lies 22 meV per atom above another structure of this formula, a measured one (COD 2106920) in space group Pca2_1.", "At its size, the gap in r²SCAN is typically 20 to 40% too narrow, by our tests, and can be under half the real one."]}, "run_times": {"this_property": ["r²SCAN+SOC single point with band energies (12 atoms, 5×5×5 k-mesh, with a search for the band edges over many further k-points): 41 s on 16 vCPUs (AMD EPYC)."]}}